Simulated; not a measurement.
{"conductor": "RuSi (CsCl type)", "space_group": "Pm-3m (221)", "shape": "a free-standing (111) film with both faces ending in Si", "atoms_in_the_bare_cut's_repeat": "Ru2Si3", "nominal_thickness_nm_at_r²SCAN's_lattice": 0.42, "series": ["The (111) films of RuSi (CsCl type) with both faces ending in Si"], "about": "The ballistic conductance counts the channels that are open along the current, with the atoms at rest. It's the most that this perfect periodic structure could pass, with ideal contacts, and isn't a resistivity: a real line conducts far less once it's longer than a mean free path, and roughness can scatter its surface's states most.", "method": "Plane-wave PAW DFT in VASP, in r²SCAN, PBEsol, RPBE and PBEsol+SOC, at 450 eV, with the datasets Si and Ru_pv, about 15 Å of vacuum and no dipole correction. The structure is r²SCAN's, and in PBEsol and RPBE it's scaled evenly to that method's own bulk volume, without being relaxed again. PBEsol+SOC adds spin–orbit coupling to PBEsol's converged potential, without further self-consistency. The self-consistent run, which gives the work function, has a Gaussian smearing of 0.06 eV, and k-points that span 60 Å or more. In its fixed potential we took the bands and their slopes at 472 k-points in r²SCAN, on a mesh that is 3 times as fine near the Fermi level. Our own script then continued each level linearly across its cell of that mesh, found the chemical potential at 300 K, and averaged the number of open channels over the electrons' energies. The bulk's values are calculated likewise, along the same direction. The nominal thickness is that of a layer that holds the conductor's atoms at the bulk's mean volume for an atom. The excess energy is at 0 K, over as much of the bulk crystal as its atoms make, with the rest as diamond Si. That is a lower bound, as the conductor may form a richer compound before it can stand beside that element. 1 fΩ m² is 10⁻¹⁵ Ω m², and one quantum is 77.5 µS.", "structure_found_by": "It's a flat cut through the crystal. It keeps r²SCAN's bulk lattice along its plane, in the shortest repeat. PBEsol relaxed all its atoms, both as cut and from a shaken start with no symmetry. The shaken one ended no lower, to within 4 meV, so r²SCAN then relaxed the other. Longer repeats and other packings weren't searched, so it needn't be the lowest form, and a real film might reconstruct or break up. r²SCAN's relaxation has 0.1 eV of smearing, and k-points that span 40 Å or more. With those it also tried a start with parallel moments and one with mixed signs. No moment of 0.1 μB stayed that lowers the cell by 3 meV, so the final runs start with no spin.", "tests": "Our sums gave free electrons' exact conductance within 1% in one, two and three dimensions, but they can miscount at a node or a small gap, usually upwards, unless the mesh there is very fine. Several metals' bulk conductances are within about 1% of those that a second code, our DFT code, gave by another method, and CoSi's and CuAl2's within 3%. A finer mesh moved most tested bulks' by at most about 1%. In seven films, of Cu, Ru, Mo, NiAl, MoP, CoSi and NbAs, a cutoff of 600 eV, 5 Å more vacuum, denser k-points or a finer mesh for the bands moved r²SCAN's conductance by at most 1.1%, its excess energy by 0.4% and its work function by 0.03 eV (0.7%). ", "lab_check": "The conductance hasn't been checked against measurements. The work functions missed our check, on 24 clean faces of ten elements, in films of 1.5 nm or more, against Derry, Kern and Worth's recommended values (as arXiv:1902.07811 quotes them). On average r²SCAN's were 0.28 eV (5.9%) off, PBEsol's 0.20 eV (4.2%) and RPBE's 0.41 eV (8.7%), mostly too low, where our mark was 5%. Their changes between faces were 38 to 43% off, against a mark of 35%, though about 89% had the right sign.", "results": {"r²SCAN": {"ballistic_conductance_along": {"[10-1]": {"in_quanta_of_2e2_over_h_per_nm_of_width": 4.69, "per_area_of_the_cross_section_per_fOhm_m2": 0.864, "the_bulk's_per_fOhm_m2": 0.431, "over_the_bulk's": 2.01, "quanta_with_the_chemical_potential_shifted_by_eV": {"-0.2": 3.99, "-0.1": 4.2, "+0.1": 5.14, "+0.2": 4.2}, "conductivity_over_the_bulk's_if_all_states_had_one_lifetime": 1.27}, "[1-21]": {"in_quanta_of_2e2_over_h_per_nm_of_width": 4.86, "per_area_of_the_cross_section_per_fOhm_m2": 0.895, "the_bulk's_per_fOhm_m2": 0.434, "over_the_bulk's": 2.06, "quanta_with_the_chemical_potential_shifted_by_eV": {"-0.2": 4.04, "-0.1": 4.27, "+0.1": 5.37, "+0.2": 4.38}, "conductivity_over_the_bulk's_if_all_states_had_one_lifetime": 1.27}}, "density_of_states_at_the_chemical_potential_per_eV_and_atom_of_the_conductor": 0.467, "the_bulk's_density_of_states": 0.118, "work_function_eV": 5.23, "excess_energy_eV_per_atom": 0.586, "excess_energy_per_nominal_surface_J_m2": 1.59}, "PBEsol": {"lengths_scaled_by": 0.9982, "ballistic_conductance_along": {"[10-1]": {"in_quanta_of_2e2_over_h_per_nm_of_width": 4.74, "per_area_of_the_cross_section_per_fOhm_m2": 0.874, "the_bulk's_per_fOhm_m2": 0.451, "over_the_bulk's": 1.94, "quanta_with_the_chemical_potential_shifted_by_eV": {"-0.2": 3.91, "-0.1": 4.15, "+0.1": 5.18, "+0.2": 3.83}, "conductivity_over_the_bulk's_if_all_states_had_one_lifetime": 1.22}, "[1-21]": {"in_quanta_of_2e2_over_h_per_nm_of_width": 4.91, "per_area_of_the_cross_section_per_fOhm_m2": 0.906, "the_bulk's_per_fOhm_m2": 0.454, "over_the_bulk's": 1.99, "quanta_with_the_chemical_potential_shifted_by_eV": {"-0.2": 3.96, "-0.1": 4.23, "+0.1": 5.41, "+0.2": 4.01}, "conductivity_over_the_bulk's_if_all_states_had_one_lifetime": 1.22}}, "density_of_states_at_the_chemical_potential_per_eV_and_atom_of_the_conductor": 0.496, "the_bulk's_density_of_states": 0.129, "work_function_eV": 5.16, "excess_energy_eV_per_atom": 0.61, "excess_energy_per_nominal_surface_J_m2": 1.66}, "RPBE": {"lengths_scaled_by": 1.011, "ballistic_conductance_along": {"[10-1]": {"in_quanta_of_2e2_over_h_per_nm_of_width": 4.66, "per_area_of_the_cross_section_per_fOhm_m2": 0.848, "the_bulk's_per_fOhm_m2": 0.441, "over_the_bulk's": 1.92, "quanta_with_the_chemical_potential_shifted_by_eV": {"-0.2": 3.89, "-0.1": 4.12, "+0.1": 5.1, "+0.2": 3.97}, "conductivity_over_the_bulk's_if_all_states_had_one_lifetime": 1.23}, "[1-21]": {"in_quanta_of_2e2_over_h_per_nm_of_width": 4.82, "per_area_of_the_cross_section_per_fOhm_m2": 0.878, "the_bulk's_per_fOhm_m2": 0.444, "over_the_bulk's": 1.98, "quanta_with_the_chemical_potential_shifted_by_eV": {"-0.2": 3.94, "-0.1": 4.19, "+0.1": 5.33, "+0.2": 4.16}, "conductivity_over_the_bulk's_if_all_states_had_one_lifetime": 1.23}}, "density_of_states_at_the_chemical_potential_per_eV_and_atom_of_the_conductor": 0.495, "the_bulk's_density_of_states": 0.135, "work_function_eV": 4.99, "excess_energy_eV_per_atom": 0.495, "excess_energy_per_nominal_surface_J_m2": 1.32}, "PBEsol+SOC": {"lengths_scaled_by": 0.9982, "ballistic_conductance_along": {"[10-1]": {"in_quanta_of_2e2_over_h_per_nm_of_width": 4.71, "per_area_of_the_cross_section_per_fOhm_m2": 0.869, "the_bulk's_per_fOhm_m2": 0.431, "over_the_bulk's": 2.02, "quanta_with_the_chemical_potential_shifted_by_eV": {"-0.2": 3.89, "-0.1": 4.1, "+0.1": 5.17, "+0.2": 3.84}, "conductivity_over_the_bulk's_if_all_states_had_one_lifetime": 1.31}, "[1-21]": {"in_quanta_of_2e2_over_h_per_nm_of_width": 4.88, "per_area_of_the_cross_section_per_fOhm_m2": 0.901, "the_bulk's_per_fOhm_m2": 0.434, "over_the_bulk's": 2.08, "quanta_with_the_chemical_potential_shifted_by_eV": {"-0.2": 3.94, "-0.1": 4.18, "+0.1": 5.41, "+0.2": 4.02}, "conductivity_over_the_bulk's_if_all_states_had_one_lifetime": 1.31}}, "density_of_states_at_the_chemical_potential_per_eV_and_atom_of_the_conductor": 0.496, "the_bulk's_density_of_states": 0.129}}, "agreement_on_the_conductance_per_area": {"[10-1]": {"range_across_methods_as_percent_of_their_mean": 3, "it_is": "above the bulk's in every method"}, "[1-21]": {"range_across_methods_as_percent_of_their_mean": 3, "it_is": "above the bulk's in every method"}}, "inside_the_film": {"about": "In r²SCAN. The shares of the conductance along [10-1] weigh each state by its projections on the atoms' spheres, which favour d orbitals.", "layers": 5, "spacings_of_the_top_layers_in_the_bulk_and_here_A": [[0.842, 0.78], [0.842, 0.807], [0.842, 0.807]], "percent_of_the_conductance_by_layer_from_the_top": [["Si", 7.7], ["Ru", 39.3], ["Si", 6.0], ["Ru", 39.3], ["Si", 7.7]]}, "structure_in_r²SCAN": {"repeat_A": [[4.1235, 0.0, 0.0], [2.0618, 3.5711, 0.0]], "currents'_directions": {"[10-1]": [1.0, 0.0, 0.0], "[1-21]": [0.0, -1.0, 0.0]}, "atoms_A": [["Si", 4.124, 2.381, 7.613], ["Ru", 0.0, 0.0, 8.393], ["Si", 2.062, 1.19, 9.2], ["Ru", 4.124, 2.381, 10.007], ["Si", 0.0, 0.0, 10.787]]}, "run_times": ["r²SCAN relaxation of a bulk crystal, in VASP, 4 runs (2 atoms): 12 to 34 s each on 16 vCPUs (AMD EPYC, Intel Xeon).", "r²SCAN bands of a bulk crystal, in VASP (2 atoms): 191 s on 16 vCPUs (AMD EPYC).", "PBEsol relaxation of a bulk crystal, in VASP, 4 runs (2 atoms): 5 to 14 s each on 16 vCPUs (Intel Xeon).", "PBEsol bands of a bulk crystal, in VASP (2 atoms): 105 s on 16 vCPUs (Intel Xeon).", "RPBE relaxation of a bulk crystal, in VASP, 4 runs (2 atoms): 9 to 12 s each on 16 vCPUs (AMD EPYC, Intel Xeon).", "RPBE bands of a bulk crystal, in VASP (2 atoms): 84 s on 16 vCPUs (Intel Xeon).", "PBEsol bands with spin–orbit coupling of a bulk crystal, in VASP (2 atoms): 659 s on 16 vCPUs (AMD EPYC).", "PBEsol relaxation of a film, in VASP, 2 runs (5 atoms): 44 to 140 s each on 16 vCPUs (AMD EPYC, Intel Xeon).", "r²SCAN relaxation of a film, in VASP (5 atoms): 71 s on 16 vCPUs (AMD EPYC).", "r²SCAN single point of a film, in VASP, 2 runs (5 atoms): 77 to 102 s each on 16 vCPUs (AMD EPYC).", "r²SCAN bands of a film, in VASP (5 atoms): 1,514 s on 16 vCPUs (AMD EPYC).", "r²SCAN single point of a bulk crystal, in VASP, 2 runs (2 atoms): 27 to 74 s each on 16 vCPUs (AMD EPYC, Intel Xeon).", "PBEsol bands of a film, in VASP (5 atoms): 320 s on 16 vCPUs (AMD EPYC).", "PBEsol single point of a bulk crystal, in VASP, 2 runs (2 atoms): 9 to 29 s each on 16 vCPUs (AMD EPYC, Intel Xeon).", "RPBE bands of a film, in VASP (5 atoms): 400 s on 16 vCPUs (AMD EPYC).", "RPBE single point of a bulk crystal, in VASP, 2 runs (2 atoms): 9 to 19 s each on 16 vCPUs (AMD EPYC).", "PBEsol bands with spin–orbit coupling of a film, in VASP (5 atoms): 2,298 s on 16 vCPUs (AMD EPYC)."]}